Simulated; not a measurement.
{"formula": "Au6Al2Sn", "space_group": "C2/m", "property": "orbital make-up of the electronic states", "method": {"name": "r²SCAN, with Löwdin's projections of the states", "program": "our DFT code", "known_error": "In our tests on 61 crystals, our DFT code and VASP agreed within 0.05 eV on a centre and 1 point on a share nine times in ten, but another choice of orbitals often changes a share by 10 to 60% of itself, and typically moves a centre by 0.1 eV, or by 0.3 for an early metal's d and 0.7 for a metal's p."}, "notes": ["Our DFT code projects the states on free atoms' orbitals, made orthogonal by Löwdin's method, and our own script averages over energy, so counts and shares are approximate.", "A shell's centre is the mean energy of the middle 80% of its filled states, over all its element's atoms, and its marks are the means around their 10% and 90% points. Its count includes its share of the bonds, so a formally empty shell has one too.", "Energies are from the Fermi level, and states are counted down to −12 eV, or −17 for Al 3p, Sn 5s and Sn 5p. A shell may have gaps between its marks, so its centre is a mean and needn't be a level. Weight in a distant band can pull a mark far out, and the centre too.", "Densities of states are of both spins, and are converged to about 5%, except beside narrow peaks and in dips. Those at the Fermi level are averaged over about 0.1 eV, so beside a steep edge they take in its tail.", "The rest of the states lies in shells that aren't named, such as most elements' outer s, or in no orbital, as between the atoms. Most metals' empty p shells aren't projected on, so their neighbours' counts and shares take in part of that weight.", "These states are calculated without spin–orbit coupling, which would split Au 5d and Sn 5p."], "structure": {"cell": {"a": 8.234, "b": 4.578, "c": 9.155, "beta": 98.8}, "sites": [["Au", "4i", 0.0958, 0, 0.7066], ["Au", "4i", 0.3427, 0, 0.0935], ["Au", "4i", 0.4094, 0, 0.6255], ["Al", "4i", 0.2434, 0, 0.361], ["Sn", "2a", 0, 0, 0]], "relaxed_in": "r²SCAN", "starting_structure": "a calculated one from the Alexandria database"}, "values": {"filled_shells": {"Au 5d": {"electrons_per_atom": 9.7, "centre_eV": -4.91, "lower_mark_eV": -6.6, "upper_mark_eV": -3.2}, "Al 3p": {"electrons_per_atom": 2.4, "centre_eV": -4.17, "lower_mark_eV": -7.8, "upper_mark_eV": -0.6}, "Sn 5s": {"electrons_per_atom": 1.7, "centre_eV": -7.38, "lower_mark_eV": -10.0, "upper_mark_eV": -1.4}, "Sn 5p": {"electrons_per_atom": 2.8, "centre_eV": -3.86, "lower_mark_eV": -6.9, "upper_mark_eV": -0.5}}, "states_at_the_fermi_level_per_eV_per_atom": 0.3, "mean_states_per_eV_per_atom_in_ranges_from_the_fermi_level": {"−1.5 to 0 eV": 0.33, "−0.3 to 0 eV": 0.32, "0 to 0.3 eV": 0.29, "0 to 1.5 eV": 0.29}, "shares_at_the_fermi_level_percent": {"Al 3p": 26, "Sn 5p": 18, "Au 5d": 18, "Sn 5s": 3, "the rest": 34}, "states_at_the_fermi_level_per_eV_per_atom_of_its_element": {"Au 5d": 0.081, "Al 3p": 0.35, "Sn 5s": 0.086, "Sn 5p": 0.49}}, "ground_state": {"method": "r²SCAN", "program": "our DFT code", "energy_above_hull_meV_per_atom": 53, "magnetic_order": "none"}, "notes_on_the_results": {"notes": ["Within 1.5 eV of the Fermi level the density of states, per eV and atom and averaged over about 0.1 eV, is highest (0.35) at −0.35 eV. Within 1.5 eV of the Fermi level it is lowest (0.27) at the upper end of that range."]}, "run_times": {"this_property": ["Our DFT code, r²SCAN single point with density of states (9 atoms, 324 k-points, 2,312-point k-mesh for the density of states): 40 s on 16 vCPUs (AMD EPYC)."]}}